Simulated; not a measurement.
{"formula": "BaSn2Sb2", "space_group": "R-3m", "property": "one free layer's structure and bands, and the energy to peel it off the crystal", "method": {"name": "r²SCAN+rVV10, with HSE06 for the gap that is marked so", "program": "dft", "known_error": "In our tests its exfoliation energies lay within the wide scatter of measurements for three crystals and 35% under the one measurement for a fourth, the gaps of 11 monolayers were on average a fifth narrower than tunnelling spectra give on a substrate (which itself narrows them), and the ionisation energies of three dichalcogenides were within 0.15 eV of the usual values on a substrate, so that with the narrow gaps their affinities came out 0.4 to 0.6 eV too large, while wide-gap BN's ionisation energy was 1.5 eV too small. Those tests were all without HSE06."}, "notes": ["The layer's other figures leave out spin–orbit coupling.", "The layer was relaxed with about 14 Å of vacuum between its images, keeping its symmetry, and wasn't tested for distortions or unstable vibrations. Its cell is converged to about 0.3% by its stress, with any steps made between relaxations in fixed cells.", "The space group and the ground state are the bulk crystal's, as are the sizes of the errors in the later notes, though their warnings about the method hold for the layer too.", "The remaining notes are on the crystal's structure and ground state.", "The ground state's two gaps alone don't show whether spin–orbit coupling has inverted the bands."], "caution": "Some of these results are doubtful; see the notes after them.", "structure": {"free_layer": {"layer_group_in_its_standard_setting": "p-3m1", "cell": {"a": 4.463, "b": 4.463, "gamma": 120.0}, "columns": ["element", "x", "y", "height_Å"], "atoms": [["Ba", 0.0, 0.0, 0.0], ["Sn", 0.6667, 0.3333, -3.771], ["Sn", 0.3333, 0.6667, 3.771], ["Sb", 0.3333, 0.6667, -2.304], ["Sb", 0.6667, 0.3333, 2.304]], "relaxed_in": "r²SCAN+rVV10"}, "bulk_crystal": {"cell": {"a": 4.494, "c": 33.429}, "sites": [["Ba", "3a", 0, 0, 0], ["Sn", "6c", 0, 0, 0.4454], ["Sb", "6c", 0, 0, 0.2646]], "relaxed_in": "r²SCAN+rVV10", "starting_structure": "a calculated one from the Alexandria database"}}, "values": {"exfoliation_energy_meV_per_Å2": 12.8, "exfoliation_energy_meV_per_atom": 45, "exfoliation_energy_from_a_better_stacking_meV_per_Å2": 41.9, "layer_band_gap_eV": 0.83, "layer_gap_is_direct": null, "layer_least_direct_gap_eV": 0.91, "layer_least_direct_gap_at": "Γ", "layer_band_gap_hse06_eV": 1.01, "layer_band_gap_with_spin_orbit_eV": 0.76, "layer_ionisation_energy_eV": 4.31, "layer_electron_affinity_eV": 3.48, "layer_magnetic_order": "none", "layer_thickness_between_outermost_nuclei_Å": 7.54, "layer_strain_when_freed_percent": -0.7, "layer_spacing_in_the_crystal_Å": 11.14, "shortest_contact_between_layers_Å": 3.65}, "ground_state": {"method": "r²SCAN+rVV10", "program": "dft", "energy_above_hull_meV_per_atom": 106, "magnetic_order": "none"}, "notes_on_the_results": {"notes": ["By an estimate from runs of rigid layers, the crystal would gain 29.1 meV/Å² by sliding its layers to another stacking.", "The layer's gap comes out indirect, with its valence top at Γ and its conduction bottom at M, but by under 0.1 eV, too little for the method to settle.", "In HSE06, by the DFT code, at the same positions and without spin–orbit coupling, the layer's gap is 1.01 eV, direct or nearly so. The crystal's gap in HSE06 is zero.", "In the DFT code's r²SCAN+rVV10, the layer's gap is 0.76 eV with spin–orbit coupling and 0.83 eV without.", "The shortest contact between the crystal's layers is Sn–Sn, which may be partly a chemical bond, unlike those in the van der Waals crystals of our tests.", "The remaining notes are on the crystal's structure and ground state.", "Another structure of this formula, one from Alexandria in space group R-3m too but 13% smaller in volume, lies 105 meV per atom below the crystal.", "The ground state's bands, in r²SCAN+rVV10, touch or overlap only slightly, and that functional can close a real gap."]}, "run_times": {"this_property": ["r²SCAN+rVV10 single point, 8 runs (5 atoms): from 6 s (36 k-points, cell with vacuum) to 30 s (1,014 k-points) on 4 vCPUs (AMD EPYC), summing to 2.7 min.", "r²SCAN+rVV10 single point, 15 runs (5 atoms, 1,014 k-points): 12 to 24 s each on 16 vCPUs (AMD EPYC), summing to 4.5 min.", "r²SCAN+rVV10 relaxation in a fixed cell, 3 runs (5 atoms, 169 k-points, cell with vacuum): from 7 s to 9 s (both of those: 5 steps) on 16 vCPUs (AMD EPYC), summing to 24 s.", "r²SCAN+rVV10 single point with band energies, 4 runs (5 atoms, 49 k-points, cell with vacuum): from 9 s (bands at 13 k-points) to 14 s (bands at 39 k-points) on 4 vCPUs (AMD EPYC), summing to 43 s.", "HSE06 single point with band energies, 2 runs (5 atoms): 15 s (36 k-points, bands at 1 k-point, cell with vacuum) and 22 s (100 k-points, bands at 3 k-points) on 16 vCPUs (AMD EPYC).", "r²SCAN+rVV10+SOC single point with band energies (5 atoms, 36 k-points, bands at 9 k-points, cell with vacuum): 7 s on 16 vCPUs (AMD EPYC).", "Together these used 1.7 vCPU-hours."]}}